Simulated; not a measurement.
{"formula": "CoAs3", "space_group": "Im-3", "property": "a first look at the phonon spectrum and its stability", "method": {"name": "harmonic phonons in a learned potential, starting from the crystal as relaxed in r²SCAN", "program": "the learned potential PET-OMat", "settings": {"potential": "PET-OMat"}, "run_in": "PET-OMat", "by_quantity": ["standard entropy: PET-OMat, harmonic, on a structure that the potential relaxed and DFT didn't, at 298 K", "heat capacity: PET-OMat, harmonic, at constant volume, on a structure that the potential relaxed and DFT didn't, at 298 K", "highest phonon at Γ without LO–TO splitting: PET-OMat, harmonic, on a structure that the potential relaxed and DFT didn't"], "in_general": "The potential, and not DFT, relaxes the crystal. Force constants come from moving each atom in a supercell. A potential has no electric fields or spins, so the LO–TO splitting is missing. In PET-MAD, 14 of 217 non-magnetic crystals known at room temperature have imaginary modes, and nine in ten of the stable ones' entropies lie within 8% of measured ones (CRC Handbook; Robie and Hemingway, 1995). The potential gives the forces, and no DFT is run. Our own scripts relax the crystal, and find the force constants and frequencies at the calculated wavevectors. phonopy interpolates, and the scripts sum over its modes."}, "notes": ["Dispersion: every mode's frequency in cm⁻¹ along three lines from Γ, in the reciprocal axes of the conventional cell, up to the wave that doubles the primitive cell. A point with * is interpolated."], "structure": {"cell": {"a": 8.201}, "sites": [["Co", "8c", 0.25, 0.25, 0.25], ["As", "24g", 0, 0.1507, 0.3418]], "relaxed_in": "r²SCAN", "starting_structure": "a measured one from the Crystallography Open Database"}, "values": {"has_no_imaginary_phonon_by_a_learned_potential": true, "lowest_optical_phonon_at_Γ_(negative_if_imaginary)_by_a_learned_potential_in_cm⁻¹": 115, "highest_phonon_at_Γ_without_the_LO_shift_by_a_learned_potential_in_cm⁻¹": 296, "lowest_phonon_among_the_waves_that_double_the_cell_(negative_if_imaginary)_by_a_learned_potential_in_cm⁻¹": 80, "most_imaginary_phonon_(negative_or_0_if_there_is_none)_by_a_learned_potential_in_cm⁻¹": 0, "top_of_the_phonon_spectrum_by_a_learned_potential_in_cm⁻¹": 314, "mean_phonon_frequency_by_a_learned_potential_in_cm⁻¹": 203, "ratio_of_the_lowest_phonon_gap's_upper_edge_to_its_lower_(1_if_there_is_no_gap)_by_a_learned_potential": 1, "zero-point_energy_by_a_learned_potential_in_meV_per_atom": 37.7, "vibrational_entropy_at_298_K_by_a_learned_potential_in_J/(K·mol_of_atoms)": 28.2, "harmonic_heat_capacity_at_298_K_by_a_learned_potential_in_J/(K·mol_of_atoms)": 22.9}, "notes_on_the_results": {"notes": ["Harmonic phonons in the learned potential PET-OMat, which learned PBE, from moving each atom in a supercell at least 16 Å across. The potential itself relaxed the crystal, to 17.67 Å³ per atom, and every value here is for that structure, which DFT didn't relax. The potential has no electric fields, so a polar insulator's LO–TO splitting is missing, and the top of its spectrum may be too low.", "Stability: no mode is imaginary at the wavevectors that were calculated, and the interpolation finds none between them, though it can miss a weak instability to a uniform strain.", "At Γ the optical modes are at 115 (×3), 118 (×3), 156 (×3), 157, 163 (×3), 173 (×2), 188 (×2), 201 (×4), 204 (×3), 227 (×3), 234, 245 (×3), 256 (×2), 268 (×3), 284 (×3), 285, 295 (×3) and 296 (×2) cm⁻¹. The whole spectrum's top is 314 cm⁻¹.", "On the zone's boundary, where a wave doubles the cell, the lowest mode at each point is 80 cm⁻¹ at N and 89 cm⁻¹ at H. The softest has 91% of its kinetic energy on As, and moves the atoms mostly across the wavevector. As moves furthest.", "The spectrum has no gap wider than 6 cm⁻¹.", "The mean frequency is 203 cm⁻¹. By element it is 249 for Co and 188 for As. At 298 K the root-mean-square displacement along one axis is 0.059 Å for Co and 0.068 Å for As.", "The zero-point energy is 37.7 meV per atom, and the vibrational free energy, with it, is −3 meV per atom at 298 K, −120 at 600 K and −334 at 1000 K. At 298 K the entropy is 28.2 and the heat capacity at constant volume 22.9 J/(K·mol of atoms), which is 92% of 3R. These leave out anharmonicity, thermal expansion and any part of the electrons or spins.", "Along (ζ, 0, 0), ζ = 0: 0 (×3), 115 (×3), 118 (×3), 156 (×3), 157, 163 (×3), 173 (×2), 188 (×2), 201 (×4), 204 (×3), 227 (×3), 234, 245 (×3), 256 (×2), 268 (×3), 284 (×3), 285, 295 (×3), 296 (×2); ζ = 1/2: 64, 65, 102, 103, 104, 110, 123, 123, 126, 135, 145, 151, 155, 159, 160, 164, 174, 175, 177, 185, 195, 197, 198, 205, 210, 211, 211, 223, 224, 225, 236, 240, 243, 244, 253, 258, 266, 271, 278, 278, 287, 287, 287, 293, 298, 299, 300, 309; ζ = 1: 89 (×3), 114 (×3), 121 (×3), 128 (×3), 159 (×3), 176 (×3), 178 (×2), 194, 206 (×3), 217 (×2), 218 (×3), 222, 227 (×2), 250 (×3), 258 (×3), 277, 282 (×3), 291, 300 (×3), 313 (×2).", "Along (ζ, ζ, 0), ζ = 0: as above; ζ = 1/4*: 47, 51, 81, 107, 108, 112, 117, 121, 122, 148, 149, 149, 155, 157, 162, 164, 178, 185, 185, 190, 193, 194, 198, 199, 201, 208, 211, 217, 229, 232, 238, 242, 242, 248, 250, 253, 271, 275, 276, 281, 284, 285, 288, 292, 295, 298, 298, 303; ζ = 1/2: 80, 83, 90, 100, 107, 116, 123, 124, 126, 139, 144, 152, 157, 158, 164, 165, 170, 172, 179, 186, 193, 196, 197, 198, 199, 210, 213, 214, 232, 234, 235, 240, 245 (×2), 252, 255, 274, 277, 277, 280, 284, 286, 288, 290, 294, 301, 304, 313.", "Along (ζ, ζ, ζ), ζ = 0: as above; ζ = 1/2: 85 (×2), 104 (×3), 123 (×3), 131 (×3), 136, 171 (×3), 173 (×2), 180, 181 (×3), 191 (×3), 206 (×3), 216 (×3), 249 (×3), 252 (×2), 253, 275 (×3), 285 (×2), 287 (×3), 291, 306 (×3); ζ = 1: 89 (×3), 114 (×3), 121 (×3), 128 (×3), 159 (×3), 176 (×3), 178 (×2), 194, 206 (×3), 217 (×2), 218 (×3), 222, 227 (×2), 250 (×3), 258 (×3), 277, 282 (×3), 291, 300 (×3), 313 (×2)."]}, "run_times": {"this_calculation": ["The learned potential PET-OMat, relaxation, and finite-displacement phonons in a supercell (256 atoms, 96 displacements): 54 s on 4 vCPUs (AMD EPYC).", "phonopy, phonon spectrum and thermal properties from given force constants (16 atoms): 2 s on 4 vCPUs (AMD EPYC).", "phonopy, phonon dispersion from given force constants (16 atoms): 1 s on 4 vCPUs (AMD EPYC).", "Together these used 3.8 vCPU-minutes."]}}